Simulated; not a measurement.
{"property": "core-level binding energies and their shifts (XPS)", "surface": "amorphous Al₂O₃ with 7.2 F per nm²", "species": "MoF6 (molybdenum hexafluoride), after a reaction on the surface. It has become F6MoO (with O from the slab, bonded to the surface's Al). Within the slab 3 Al–O and 1 Al–F bonds opened and 1 Al–F bond formed.", "structure_from": "r²SCAN+rVV10 in our DFT code relaxed it, after a search with a learned potential. That search was for the whole adsorbate and met this product on the way, so other products may lie lower, and the barrier to it wasn't calculated. In that functional it lies at -2.58 eV from the clean slab and the free adsorbate.", "series": ["Core levels of the products of the adsorption of the compounds MF6 on amorphous Al₂O₃ with 7.2 F per nm², changing the central atom M"], "slab": "The slab was cut from a glass that the learned potential PET-MAD-S 1.6 quenched from the melt, and that r²SCAN+rVV10 relaxed to zero stress. Its lower part is held, and carries three split water molecules. That potential placed the water, and annealed the slab, and r²SCAN+rVV10 then chose among several forms. The top's F atoms took the places of the hydroxyls from four split water molecules. Here its cell has 36 Al, 53 O, 14 F, 6 H and Mo in all, on 1.11 nm², which makes 0.90 of the added species per nm². This is one patch of 1.1 nm² of one glass, whose sites differ from each other and from other patches'. The clean face is metastable, as a rearranged form of a slab of 103 atoms lies about 1.2 eV lower in r²SCAN+rVV10.", "definition": "A binding energy is the energy that takes one electron out of that atom's core shell, with the other electrons relaxed and the nuclei held, as in the main line of an X-ray photoelectron spectrum (XPS). It counts from the clean face's vacuum level, with the substrate's own lines held where they are on the clean face, as spectra are aligned in practice. A measured spectrum counts from the sample's Fermi level, and so lies several eV lower, so it's the distances between the lines here, the substrate's included, that compare with one. A shift is this line less the other, so that a positive one is a higher binding energy. Its initial-state part is the change in the depth of the shell's Kohn–Sham level without a hole, and its final-state part is the rest, which is negative where the hole is better screened. Satellites, multiplets and vibrations are left out.", "method": "Plane-wave PAW DFT in VASP 6.6.1, in r²SCAN, HSE06 and PBEsol, all on that one structure, with a cutoff of 450 eV, real-space projectors, Gaussian smearing of 0.05 eV, the Γ point, and the Coulomb kernel cut off across the vacuum. The PAW files are Al_GW, O, F, H and Mo_sv. Each energy is the difference of two self-consistent total energies, with and without the hole (ΔSCF). The hole is spherical and has no spin, and the rest of the core is frozen. The runs have no spin. The electron leaves the slab. Our own classical correction turns the thin slab, with a hole in every cell, into a thick solid with one hole. It treats the hole as a charge in a layered dielectric (after Komsa and Pasquarello, Phys. Rev. Lett. 110, 095505, 2013), whose permittivity is the slab's own answer to a field in r²SCAN. With a hole the bands' fillings are held, with few or no empty bands, so VASP's warnings of too few bands and of their order are expected. The energy is minimised until a step gains under 3 meV, or for at most 16 steps (twice, if those still gain over 30), in PBEsol from the ground state's orbitals, and then in each other functional from the last one's. That aims at the state which grows out of the ground state, though where the hole pulls an empty level down, electrons can drift into it. Charges are Bader's, from critic2, and count the hole's own. They're only a rough guide to a shift, since a hole makes its atom's basin swell, and the border between two atoms of one element moves easily. So a species' gain of Bader electrons overstates what the hole draws from the slab, most of all where its atom is bonded to the surface. A bond here is a distance within about 0.4 Å of the sum of two covalent radii.", "scale": "", "known_errors": "Our lab check was on OH, water and small molecules on oxides, half of them on TiO₂. r²SCAN missed 14 measured shifts between two lines of one element in one sample by 0.30 eV on average, or 11% of their mean size (HSE06 by 0.31 eV and PBEsol by 0.29 eV), and by 1.1 at most, and had the right sign in 14 of the 14 of 0.2 eV or more. It missed 4 distances between lines of unlike elements by 0.34 eV on average, or 0.16% (HSE06 by 0.26 eV and PBEsol by 0.53 eV), and by 0.5 at most. That met our own marks. It had no case like this one, with such a species on this sort of substrate, so these values' errors may be larger. A transition metal's own line in a compound is less sure: r²SCAN missed 6 measured shifts of Ti, Cr, Fe and Co between gases by 0.45 eV on average, or 18% (HSE06 by 0.30 eV). The scale of Mo and Al is set in a metallic crystal, and carries over to other materials less well. On such scales r²SCAN's binding energies of gases were off from measurements by -0.1 to +0.1 eV for Sn, -1.2 to -0.3 eV for Ti, -1.1 to -0.3 eV for Cr, +0.3 to +0.4 eV for Fe and +0.2 to +0.9 eV for Co (at most 0.3%), and no other element was tested. A distance between such a line and another element's has that error too, and shifts between like compounds should be surer. On the molecules by which we chose the PAW files, r²SCAN's shifts differed on average from those of all-electron PySCF, whose whole core relaxes, by 0.17 eV for Mo (3%; 4 molecules; 0.04 eV in the final-state part alone), 0.03 eV for F (3%; 8 molecules; 0.01 eV in the final-state part alone), 0.15 eV for Al (6%; 6 molecules; 0.09 eV in the final-state part alone) and 0.03 eV for O (2%; 8 molecules; 0.05 eV in the final-state part alone). In tests on a few insulators and semiconductors, a line moved by 0.03 eV on average and 0.16 at most with the holes twice as far apart, at the same coverage (21 holes, in PBEsol); by 0.03 eV on average and 0.10 at most with a thicker slab (9 holes, in PBEsol); by 0.01 eV on average and 0.08 at most with a finer k-mesh (15 holes, in PBEsol); by 0.03 eV on average and 0.13 at most with a cutoff of 600 eV and exact projectors (9 holes, in r²SCAN). Between our thin slabs of one compound, the distance of the substrate's own lines from each other varies by up to about 0.4 eV (0.7 in SrTiO₃). No shift of a surface species from a free molecule was checked against measurements, and such a one also has the error of the face's vacuum level. The lines are for this coverage, and include the field of the species in the other cells. In three PBEsol tests outside metals, a quarter of the coverage moved a line by 0.14 to 0.37 eV, or 14 to 27% of the species' change to the vacuum level. A line also depends on its structure: bonds 0.02 Å shorter moved one molecule's Hf 4f by 0.22 eV.", "not_calculated": "The lines of 2 further sorts of atom in or beside the species.", "substrate": {"about": "Its own lines are of a hole on one atom near the clean slab's middle, which is only 5 Å under its outermost atoms, moved by their initial-state shifts to the mean of that element's atoms there.", "binding_energy_eV": {"Al 2p3/2": {"r²SCAN": 81.18, "HSE06": 81.2, "PBEsol": 80.92}, "O 1s": {"r²SCAN": 537.72, "HSE06": 537.72, "PBEsol": 537.74}}, "standard_deviation_of_those_atoms'_levels_in_r²SCAN_eV": {"Al": 0.41, "O": 0.36}, "electronic_permittivity_in_the_slab's_middle_in_r²SCAN": 2.7, "change_of_the_vacuum_level_from_the_clean_face's_in_r²SCAN_eV": 0.16}, "lines": [{"line": "Mo 3d5/2", "atom": "Mo1", "which_is": "Mo in F6Mo, bonded to 6 F, and to O of the surface", "atoms_like_it_with_itself": 1, "bond_lengths_ang": {"F": [1.84, 1.85, 2.0, 2.08, 2.15, 2.18], "surface O": [1.64]}, "height_over_the_clean_face's_outermost_heavy_atom_ang": 0.0, "rerun": "So r²SCAN and HSE06 were run again from r²SCAN's own ground state, which stops sooner, with less of that transfer, and those are the values here. Where a transfer is real, the first value may be the better one. PBEsol's correction for the images takes the new dipole too. At first r²SCAN gave 241.29 eV.", "doubt": "Its energy was slow to settle, probably as electrons drifted into a level that the hole pulls down. So every functional's value may include some or all of that transfer, and a measured line may be split, or lie higher. The functionals differ by over 1 eV, which is far more than usual.", "binding_energy_eV": {"r²SCAN": 241.83, "HSE06": 242.83, "PBEsol": 241.08}, "shifts": [{"from": "free MoF6's Mo bonded to 6 F", "eV": {"r²SCAN": -1.84, "HSE06": -2.0, "PBEsol": -1.83}, "initial-state_part_in_r²SCAN_eV": -0.48, "final-state_part_in_r²SCAN_eV": -1.36}], "in_r²SCAN": {"bader_charge_without_and_with_the_hole_e": [3.0, 2.7], "species'_gain_of_bader_electrons_with_the_hole": 0.76, "correction_for_the_hole's_images_already_included_eV": 2.91}}, {"line": "F 1s", "atom": "F2", "which_is": "F in F6Mo, bonded to Mo, and to Al of the surface", "atoms_like_it_with_itself": 4, "bond_lengths_ang": {"Mo": [2.0], "surface Al": [1.93]}, "height_over_the_clean_face's_outermost_heavy_atom_ang": -0.4, "binding_energy_eV": {"r²SCAN": 692.62, "HSE06": 692.64, "PBEsol": 692.51}, "shifts": [{"from": "free MoF6's F bonded to Mo", "eV": {"r²SCAN": -0.52, "HSE06": -0.57, "PBEsol": -0.58}, "initial-state_part_in_r²SCAN_eV": -0.06, "final-state_part_in_r²SCAN_eV": -0.46}], "in_r²SCAN": {"bader_charge_without_and_with_the_hole_e": [-0.71, -0.02], "species'_gain_of_bader_electrons_with_the_hole": 0.22, "range_of_the_like_atoms'_initial-state_shifts_from_this_one_eV": [-0.14, 0.5], "correction_for_the_hole's_images_already_included_eV": 2.93}}, {"line": "F 1s", "atom": "F3", "which_is": "F in F6Mo, bonded to Mo", "atoms_like_it_with_itself": 2, "bond_lengths_ang": {"Mo": [1.84]}, "height_over_the_clean_face's_outermost_heavy_atom_ang": -0.2, "doubt": "Its energy was slow to settle, probably as electrons drifted into a level that the hole pulls down. So every functional's value may include some or all of that transfer, and a measured line may be split, or lie higher. ", "binding_energy_eV": {"r²SCAN": 692.1, "HSE06": 692.15, "PBEsol": 692.02}, "shifts": [{"from": "free MoF6's F bonded to Mo", "eV": {"r²SCAN": -1.04, "HSE06": -1.06, "PBEsol": -1.08}, "initial-state_part_in_r²SCAN_eV": -0.06, "final-state_part_in_r²SCAN_eV": -0.98}], "in_r²SCAN": {"bader_charge_without_and_with_the_hole_e": [-0.53, 0.06], "species'_gain_of_bader_electrons_with_the_hole": 0.26, "correction_for_the_hole's_images_already_included_eV": 2.95}}, {"line": "Al 2p3/2", "atom": "Al4", "which_is": "surface Al bonded to 2 F and O, and to 2 F of the species", "atoms_like_it_with_itself": 1, "bond_lengths_ang": {"F": [1.65, 1.87], "O": [1.76], "species F": [1.8, 1.93]}, "height_over_the_clean_face's_outermost_heavy_atom_ang": 0.0, "binding_energy_eV": {"r²SCAN": 81.79, "HSE06": 81.84, "PBEsol": 81.48}, "shifts": [{"from": "the substrate's own line", "eV": {"r²SCAN": 0.61, "HSE06": 0.64, "PBEsol": 0.56}, "initial-state_part_in_r²SCAN_eV": -0.09, "final-state_part_in_r²SCAN_eV": 0.7}], "in_r²SCAN": {"bader_charge_without_and_with_the_hole_e": [2.53, 3.05], "correction_for_the_hole's_images_already_included_eV": 2.95}}, {"line": "O 1s", "atom": "O5", "which_is": "surface O bonded to Mo of the species", "atoms_like_it_with_itself": 1, "bond_lengths_ang": {"species Mo": [1.64]}, "height_over_the_clean_face's_outermost_heavy_atom_ang": 1.6, "rerun": "So r²SCAN and HSE06 were run again from r²SCAN's own ground state, which stops sooner, with less of that transfer, and those are the values here. Where a transfer is real, the first value may be the better one. PBEsol's correction for the images takes the new dipole too. At first r²SCAN gave 539.24 eV.", "doubt": "Its energy was slow to settle, probably as electrons drifted into a level that the hole pulls down. So every functional's value may include some or all of that transfer, and a measured line may be split, or lie higher. ", "binding_energy_eV": {"r²SCAN": 539.56, "HSE06": 539.88, "PBEsol": 539.4}, "shifts": [{"from": "the substrate's own line", "eV": {"r²SCAN": 1.84, "HSE06": 2.16, "PBEsol": 1.66}, "initial-state_part_in_r²SCAN_eV": 2.57, "final-state_part_in_r²SCAN_eV": -0.73}], "in_r²SCAN": {"bader_charge_without_and_with_the_hole_e": [-0.61, -0.39], "correction_for_the_hole's_images_already_included_eV": 2.95}}, {"line": "F 1s", "atom": "F6", "which_is": "surface F bonded to 2 Al", "atoms_like_it_with_itself": 1, "bond_lengths_ang": {"Al": [1.84, 1.87]}, "height_over_the_clean_face's_outermost_heavy_atom_ang": 0.1, "binding_energy_eV": {"r²SCAN": 692.54, "HSE06": 692.48, "PBEsol": 692.47}, "in_r²SCAN": {"bader_charge_without_and_with_the_hole_e": [-0.87, -0.03], "correction_for_the_hole's_images_already_included_eV": 2.94}}, {"line": "Al 2p3/2", "atom": "Al7", "which_is": "surface Al bonded to F and 3 O, and to F of the species", "atoms_like_it_with_itself": 1, "bond_lengths_ang": {"F": [1.77], "O": [1.8, 1.81, 1.83], "species F": [1.78]}, "height_over_the_clean_face's_outermost_heavy_atom_ang": -3.5, "binding_energy_eV": {"r²SCAN": 81.49, "HSE06": 81.5, "PBEsol": 81.18}, "shifts": [{"from": "the substrate's own line", "eV": {"r²SCAN": 0.31, "HSE06": 0.3, "PBEsol": 0.26}, "initial-state_part_in_r²SCAN_eV": 0.12, "final-state_part_in_r²SCAN_eV": 0.19}], "in_r²SCAN": {"bader_charge_without_and_with_the_hole_e": [2.52, 3.03], "correction_for_the_hole's_images_already_included_eV": 2.6}}], "agreement_of_the_functionals": {"shifts_whose_sign_they_agree_on": 6, "shifts_whose_sign_they_disagree_on": 0, "their_mean_span": "0.15 eV, or 15% of the shifts' mean size"}, "clean_face's_top_atoms'_binding_energies_in_r²SCAN_eV": ["F bonded to 2 Al, 0.0 Å deep: 692.31", "F bonded to 2 Al, 1.3 Å deep: 693.33", "Al bonded to 2 F and 2 O, 1.0 Å deep: 81.18", "Al bonded to 2 F and 2 O, 2.4 Å deep: 81.94", "O bonded to 3 Al, 2.1 Å deep: 537.58", "O bonded to 3 Al, 2.3 Å deep: 538.76", "F bonded to Al, 0.5 Å deep: 690.53", "F bonded to Al, 1.5 Å deep: 691.86", "Al bonded to 2 F and 3 O, 1.5 Å deep: 81.08", "Al bonded to F and 4 O, 2.0 Å deep: 82.10", "Al bonded to 4 O and 2 F, 2.7 Å deep: 81.97", "Al bonded to 4 O, 2.9 Å deep: 80.53", "Al bonded to 4 O, 2.7 Å deep: 81.53"], "structure": {"about": "In Å, with z along the outward normal. The atoms with lines are numbered, and the rest of the species and the slab's nearest atoms follow.", "cell_ang": [[10.363, 0.0, 0.0], [-0.074, 10.699, 0.0], [0.0, 0.0, 23.0]], "atoms": ["Mo1 0.00 0.00 0.00", "F2 0.35 1.92 -0.42", "F3 0.41 -1.78 -0.20", "Al4 -1.20 2.99 -0.03", "O5 0.17 0.07 1.63", "F6 -2.68 4.13 0.10", "Al7 0.74 0.25 -3.50", "F -0.36 0.05 -2.12", "F 1.76 0.11 -0.56", "F -1.79 -1.01 -0.29", "F -1.71 1.30 0.32", "F -0.37 3.72 1.19", "Al -3.42 -0.81 -0.93", "O -1.53 3.20 -1.74", "F 0.58 2.00 -3.24", "O 1.15 -1.50 -3.58", "O -0.42 0.25 -4.89", "O 2.51 0.45 -3.91", "Al -2.67 4.66 -1.66", "F -1.29 5.80 -1.27", "F -4.34 -0.96 0.41", "O -4.11 3.61 -2.10", "Al 2.84 -1.31 -4.47", "F 1.23 -3.82 -1.99", "O -3.46 0.60 -1.94", "Al 0.34 -0.45 -6.38", "Al -0.10 -2.54 -4.20", "O -3.84 -1.83 -2.35", "F 4.38 0.00 -2.12", "F 3.58 -2.38 -1.48", "O -3.80 6.03 -2.26", "Al 3.79 1.34 -3.11", "O 2.13 -1.10 -6.17", "Al -2.11 0.81 -5.06", "O -2.16 2.16 -3.93"]}, "run_times": ["the ground state of a slab in VASP, in PBEsol and then r²SCAN and then HSE06, with its answer to a field (110 atoms): 738 s on 16 vCPUs (Intel Xeon).", "a core hole of a slab in VASP, in PBEsol and then r²SCAN and then HSE06, 7 runs (110 atoms): 414 to 887 s each on 16 vCPUs (AMD EPYC, Intel Xeon).", "a core hole of a slab in VASP, in r²SCAN and then HSE06, 2 runs (110 atoms): 790 to 1,113 s each on 16 vCPUs (AMD EPYC, Intel Xeon)."]}